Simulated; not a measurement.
{"formula": "Pb3SnTe4", "space_group": "Pm-3m", "property": "surface energy and band edges", "of": {"face": "(1 0 0)", "terminations": ["PbSnTe2, with Pb2Te2 at 3.23 Å beneath it as cut", "Pb2Te2, with PbSnTe2 at 3.23 Å beneath it as cut"]}, "method": {"name": "r²SCAN+rVV10 on a slab, with HSE06 for the band edges that are marked so", "program": "dft", "known_error": "In our tests on ten faces, ionisation energies were on average 0.4 eV off in HSE06 and 0.8 in r²SCAN, and up to 1.1 and 1.7 too low (MgO), and seven faces' affinities 0.3 and 0.4 eV off on average, and up to 0.9 and 1.2; the surface energy is untested."}, "notes": ["The cut breaks 7.2 Pb–Te (3.23 Å) and 2.4 Sn–Te (3.23 Å) bonds per nm², for the two new faces together.", "The slab's two sides differ, so its energy and stress are their means, and any pair of numbers is in the order of the terminations.", "The slab is bare and stoichiometric. A learned potential (PET-OMat) chose its cut and starting positions, from which r²SCAN+rVV10 relaxed it, with its middle held. A reconstruction may have been missed.", "The remaining notes are on the crystal's structure and ground state.", "Without spin–orbit coupling, the gap in r²SCAN+rVV10 of a compound of Pb, Bi or Po can be far wider than the real one, as it is in PbTe and Bi₂Te₃.", "With spin–orbit coupling a gap in r²SCAN+rVV10 is usually too narrow, so it needn't be nearer the real one than the gap without."], "caution": "Some of these results are doubtful; see the notes after them.", "values": {"mean_surface_energy_J_per_m2": 0.34, "ionisation_energy_eV": [4.02, 3.77], "electron_affinity_eV": [3.82, 3.57], "ionisation_energy_hse06_eV": [4.09, 3.84], "electron_affinity_hse06_eV": [3.73, 3.48], "mean_tensile_surface_stress_averaged_over_directions_N_per_m": 0.0, "outer_atoms_move_out_from_slab_middle_A": [{"Pb": -0.14, "Sn": -0.23, "Te": 0.01}, {"Pb": -0.14, "Te": {"least": -0.09, "greatest": 0.05}}]}, "structure": {"cell": {"a": 6.454}, "sites": [["Pb", "3c", 0, 0.5, 0.5], ["Sn", "1a", 0, 0, 0], ["Te", "1b", 0.5, 0.5, 0.5], ["Te", "3d", 0.5, 0, 0]], "relaxed_in": "r²SCAN+rVV10", "starting_structure": "an ordered model of a disordered alloy, made by putting other elements into a structure from the Materials Project or the Crystallography Open Database and relaxing it with the learned potential PET-OMat", "slab": {"atoms": 24, "thickness_A": 19.4, "surface_cell": {"a": 6.45, "b": 6.45, "gamma": 90.0}}}, "ground_state": {"method": "r²SCAN+rVV10", "program": "dft", "energy_above_hull_meV_per_atom": 5, "magnetic_order": "none"}, "notes_on_the_results": {"notes": ["The values leave out spin–orbit coupling, which takes the crystal's gap from 0.20 to 0.00 eV, and can move both band edges. If it inverts the bands, the real face may have states that cross the gap."]}, "run_times": {"this_property": ["The learned potential PET-OMat, first guess at the structure, which DFT may not use (8 atoms): 8 s on 4 vCPUs (Intel Xeon).", "The learned potential PET-OMat, screening and relaxations of candidate slabs, 3 runs (at most 128 atoms): from 29 s (1 face) to 84 s (7 faces) on 16 vCPUs, summing to 2.5 min.", "r²SCAN+rVV10 single point, 12 runs (cell with vacuum): from 13 s (24 atoms, 25 k-points) to 61 s (48 atoms, 10 k-points) on 16 vCPUs (AMD EPYC), summing to 7.6 min.", "r²SCAN+rVV10 single point, 6 runs: from 9 s (8 atoms, 160 k-points) to 37 s (24 atoms, 6 k-points, cell with vacuum) on 4 vCPUs (AMD EPYC), summing to 98 s.", "r²SCAN+rVV10 relaxation in a fixed cell, 8 runs (cell with vacuum): from 13 s (16 atoms, 16 k-points, 4 steps) to 79 s (48 atoms, 8 k-points, 5 steps) on 16 vCPUs (AMD EPYC), summing to 6.5 min.", "r²SCAN+rVV10 single point with band energies, 4 runs (cell with vacuum): from 23 s (24 atoms, 25 k-points, bands at 10 k-points) to 3.7 min (48 atoms, 10 k-points, bands at 14 k-points) on 16 vCPUs, summing to 7.5 min.", "r²SCAN+rVV10 single point with band energies, 2 runs (8 atoms, bands at 1 k-point): 6 s (5×5×5 k-mesh) and 7 s (54 k-points) on 4 vCPUs (AMD EPYC).", "HSE06 single point with band energies, 4 runs (8 atoms, 54 k-points): from 15 s to 27 s (both of those: bands at 2 k-points) on 16 vCPUs (AMD EPYC), summing to 85 s.", "HSE06 single point, 4 runs (cell with vacuum): from 2.2 min (16 atoms, 9 k-points) to 39 min (32 atoms, 6 k-points) on 16 vCPUs (AMD EPYC), summing to 86 min.", "Together these used 30 vCPU-hours.", "These runs were for 4 cuts of its faces together."]}}